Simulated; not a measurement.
{"formula": "La8Au2Ga", "space_group": "C2/m", "property": "Bader charges", "method": {"name": "r²SCAN, with Bader's analysis of the density", "program": "our DFT code", "known_error": "In our tests on over 100 crystals, our DFT code's and VASP's mean charges of an element differed by 0.01 e in the median, and by about 0.3 e at most, in perchlorates, where our DFT code's match a calculation with all the electrons."}, "notes": ["Sites are numbered by element in the order of the structure's list, and are given only where an element's atoms differ by 0.05 e or more.", "A Bader charge is not an oxidation state: in a salt it's usually smaller, and in an alloy it also counts how the atoms share the space.", "Our own script averages the atoms' charges, and gives any maximum of the density on a bond between two like atoms of a non-metal or metalloid to those atoms.", "Electrons between the atoms, as in an electride, count as an atom's unless the density has a maximum there.", "The values leave out spin–orbit coupling."], "values": {"mean_charges_e": {"La": 0.77, "Au": -2.13, "Ga": -1.87}, "charges_of_unlike_sites_e": {"La1": 0.5, "La2": 1.09, "La3": 0.68, "La4": 0.8}, "mean_basin_volumes_Å3": {"La": 29.4, "Au": 36.5, "Ga": 35.7}}, "structure": {"cell": {"a": 19.23, "b": 5.241, "c": 7.287, "beta": 110.51}, "sites": [["La", "4i", 0.0863, 0, 0.4695], ["La", "4i", 0.1713, 0, 0.9992], ["La", "4i", 0.304, 0, 0.6571], ["La", "4i", 0.482, 0, 0.2263], ["Au", "4i", 0.3294, 0, 0.2675], ["Ga", "2a", 0, 0, 0]], "relaxed_in": "r²SCAN", "starting_structure": "a calculated one from the Alexandria database"}, "ground_state": {"method": "r²SCAN", "program": "our DFT code", "energy_above_hull_meV_per_atom": 23, "magnetic_order": "none"}, "run_times": {"this_property": ["Our DFT code, r²SCAN single point with Bader charges (11 atoms, 315 k-points): 24 s on 16 vCPUs (AMD EPYC)."]}}